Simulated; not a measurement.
{"formula": "AgBiP2Se6", "space_group": "R-3", "property": "point defect", "of": {"defect": "Sb on Se's site", "site": ["Se", "18f", 0.0113, 0.6475, 0.8716]}, "method": {"name": "r²SCAN+rVV10 supercell at one k-point, searched from several starting structures in PBEsol, corrected for its size, and set against HSE06's band edges", "program": "VASP 6.6.1, with our DFT code for the band edges and the permittivity, and pydefect 0.10.1 for the correction", "known_error": "Twenty-four acceptors' levels were 0.26 eV from measured ones on average, and mostly too deep; formation energies were 0.5 eV off for Schottky and Frenkel pairs, nearly all in halides, and a like calculation of neutral oxygen vacancies was 0.8 eV off."}, "notes": ["Only the nearest neighbours are listed, so longer bonds may be left out.", "The remaining notes are on the crystal's structure and ground state.", "r²SCAN+rVV10 puts Cu's and Ag's filled d levels too high, so such a compound's gap is typically 0.6 to 1.1 eV too narrow, and can close.", "With spin–orbit coupling a gap in r²SCAN+rVV10 is usually too narrow, so it needn't be nearer the real one than the gap without."], "caution": "Some of these results are doubtful; see the notes after them.", "values": {"stable_charges": null, "transition_levels": null, "formation_energy_with_fermi_level_at_valence_band_top_eV": null, "formation_energy_with_fermi_level_in_mid_gap_eV": null}, "structure": {"cell": {"a": 6.665, "c": 40.044}, "sites": [["Ag", "6c", 0, 0, 0.0932], ["Bi", "6c", 0, 0, 0.4125], ["P", "6c", 0, 0, 0.2223], ["P", "6c", 0, 0, 0.2789], ["Se", "18f", 0.0009, 0.3746, 0.6274], ["Se", "18f", 0.0113, 0.6475, 0.8716]], "relaxed_in": "r²SCAN+rVV10", "starting_structure": "a measured one from the Crystallography Open Database"}, "ground_state": {"method": "r²SCAN+rVV10", "program": "our DFT code", "energy_above_hull_meV_per_atom": 0, "magnetic_order": "none"}, "notes_on_the_results": {"notes": ["Charges from +1 to −3 were calculated, in a supercell of 60 atoms whose images lie 11.5 Å apart. There, at one mean-value k-point, away from Γ, VASP relaxed 17 defect structures with PBEsol, and then, with r²SCAN+rVV10, the best at each charge that the defect held. A relaxation stops, often at its first step in the second functional, once it is predicted to gain under 4 meV more in the first or 8 meV in the second, and that gain is counted. One that runs out of steps may have up to 50 meV left. The size correction (after Kumagai and Oba) uses a static permittivity taken as 8 to 25 by axis. In our DFT code's perturbation theory with r²SCAN a polar vibration is too near zero in frequency to fix the permittivity, and that vibration is taken as real and very soft. Of two sites it is on the one that is lowest at a charge of −1, by 0.05 eV in PBEsol. Its other charges were started only there, and on another site its levels may differ.", "The band edges are HSE06's, by our DFT code, 2.0 eV apart. Aligned by the mean electrostatic potential, HSE06's valence-band top lies 0.21 eV below r²SCAN+rVV10's, and its conduction-band bottom 0.20 eV above r²SCAN+rVV10's, whose gap is 1.62 eV with the supercell's settings. These values leave out spin–orbit coupling, which narrows the ground state's gap by 0.36 eV. Unless it is said below, a deep level stays put while those edges move, so its depth changes by that edge's shift.", "The defect's levels aren't settled, since at a charge of −3 the whole cell rearranged. Started from the same rearrangement, the perfect supercell gains nothing that matters in PBEsol, so the rearrangement is the defect's own, and reaches too far for this cell.", "The study goes on without counting those runs of the defect, so none of the numbers below is settled. That leaves no calculated state at a charge of −3, though one there may be stable. It may lie far lower, so any formation energy below may be far too high, and any charge beyond those that were calculated is a guess. As the Fermi level rises through the gap, the defect's charge goes from +1 to 0, then −1, then −2. (+1/0) isn't settled: it comes out 0.41 eV above the valence-band top and 1.63 eV below the conduction-band bottom, but would move towards the trapped hole's level by as much as that one is too deep. The crossing (+1/−1) doesn't depend on that, and lies 0.65 eV above the valence-band top. (0/−1) lies 0.89 eV above the valence-band top and 1.15 eV below the conduction-band bottom: its hole traps itself on and around one Sb (one with 1 Ag, 1 Bi and 1 P neighbours). That comes from the closed shell's own orbital, counted from the band edge, which avoids the self-interaction that spreads such a carrier. This level moves with that edge, so HSE06's shift is no part of its depth. In our tests a carrier that spreads this far over its neighbours came out 0.2 to 0.3 eV too deep in a cell of the usual size. (−1/−2) lies 1.67 eV above the valence-band top and 0.37 eV below the conduction-band bottom.", "At a charge of −1, it has 1 P at 2.49 Å, 1 Ag at 2.76 Å and 1 Bi at 2.99 Å, where Se had 1 P at 2.20 Å, 1 Ag at 2.77 Å and 1 Bi at 2.95 Å, and lies 0.4 Å off the site. At a charge of −2, with one unpaired electron and 65% of the atoms' spin on two Se and one P, it has 1 P at 2.49 Å, 1 Ag at 2.74 Å and 1 Bi at 2.99 Å, where Se had 1 P at 2.20 Å, 1 Ag at 2.77 Å and 1 Bi at 2.95 Å, and lies 0.4 Å off the site. At a charge of +1, it has 1 P at 2.63 Å, 1 Ag at 2.79 Å and 1 Bi at 3.08 Å, where Se had 1 P at 2.20 Å, 1 Ag at 2.77 Å and 1 Bi at 2.95 Å, and lies 0.8 Å off the site. At a charge of 0 the defect has the trapped hole. 27% of its orbital is on one Sb, with 26% on one Ag and 8% on one Se nearby. The Sb's bond to P, of 2.49 Å, lengthens by 0.02 Å, its bond to Ag, of 2.76 Å, lengthens by 0.02 Å, and its bond to Bi, of 2.99 Å, lengthens by 0.02 Å.", "Formation energy, not settled: 1.24 eV with the Fermi level in mid-gap (0.96 eV at the valence-band top and −0.15 eV at the conduction-band bottom), under the conditions of growth that favour the defect most, with chemical potentials, counted from the elements at 0 K, of −0.35 eV for Sb and −0.25 eV for Se, in equilibrium with solid Ag₃P₁₁ from the Materials Project, solid Bi₂Se₃ from the Materials Project, solid Sb₂Se₃ from the Materials Project and solid AgBiSe₂ from the Materials Project. Where the energy is below zero, the defect would form until it had moved the Fermi level.", "At a charge of 0 the defect can capture an electron from the conduction-band bottom, which frees 1.15 eV. Its luminescence isn't settled, since its levels aren't, so these numbers are only for information. The atoms then move, by 6.9 amu^½ Å in mass-weighted distance, and give 0.25 eV to phonons, so the emission peaks at 0.90 eV. Of that relaxation, 0.11 eV is the correction for the cell's size, mostly for the ions' polarisation beyond it. The motion and its forces are only those within the cell. By the forces that set off that motion, the phonons' mean energy is 25 meV, and so the Huang–Rhys factor is 10. That makes the band 0.18 eV wide at half its height in the cold, and 0.28 eV at 300 K. The two states' parabolas cross 0.82 eV up, which is the classical barrier to capture without light. Any error in HSE06's gap passes into these energies.", "At a charge of −3 at least one starting structure didn't settle, or rearranged the whole cell, and is left out.", "These further numbers aren't settled. A state at a charge of −3 isn't counted, since the whole cell rearranged. If it is counted, then by r²SCAN+rVV10's own states, at +1, 0, −1, −2 and −3, without the trapped one, (−1/−3) lies 0.71 eV below the conduction-band bottom.", "The remaining notes are on the crystal's structure and ground state.", "The ground state's band edges weren't searched for again with spin–orbit coupling, so its gap with that may be too wide."]}, "run_times": {"this_property": ["Our DFT code, r²SCAN single point (20 atoms, 25 k-points): 11 s on 4 vCPUs (AMD EPYC).", "Our DFT code, r²SCAN single point (20 atoms, 98 k-points): 10 s on 16 vCPUs (AMD EPYC).", "Our DFT code, r²SCAN single point with band energies, 3 runs (20 atoms, 25 k-points): from 8 s (bands at 19 k-points) to 10 s (bands at 41 k-points) on 16 vCPUs (AMD EPYC), summing to 27 s.", "Our DFT code, r²SCAN single point with band energies (20 atoms, 49 k-points, bands at 4 k-points): 20 s on 4 vCPUs (AMD EPYC).", "Our DFT code, HSE06 single point with band energies (20 atoms, 25 k-points, bands at 3 k-points): 3.7 min on 16 vCPUs (AMD EPYC).", "Our DFT code, r²SCAN DFPT Γ-point phonons, permittivity and Born charges with their ground state (20 atoms, 32 k-points, further k-points of its own for the field's response): 3.4 min on 16 vCPUs (AMD EPYC).", "pydefect, finite-size charge corrections, 44 runs: 2 to 3 s each on 4 vCPUs (Intel Xeon), summing to 92 s.", "Its runs, timed or not, include those on the perfect crystal, and any on an element, but not those behind its hull of competing phases."]}}